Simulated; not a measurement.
{"formula": "Ba6Nb5S17", "space_group": "P1", "property": "refractive index and optical absorption", "method": {"name": "r²SCAN+rVV10 by independent particles, moved to HSE06's gap, without excitons, local fields, phonons or spin–orbit coupling", "program": "dft", "known_error": "We have no test on magnets, and in our tests on 54 other crystals with direct gaps over 1.2 eV, it missed the refractive index measured below the gap by 3% on average."}, "notes": ["The onsets share the error of HSE06's gap. We have no test on such magnets, and in our tests on 44 magnetic insulators of 3d metals HSE06 missed the measured gap by 0.7 eV on average.", "The remaining notes are on the crystal's structure and ground state.", "r²SCAN+rVV10 can choose the wrong magnetic order, or give one to a crystal that really has none."], "caution": "Some of these results are doubtful; see the notes after them.", "values": {"refractive_index_at_long_wavelengths": 3.53, "electronic_permittivity": 12.5, "refractive_index_at_589_nm": 3.33, "refractive_index_at_589_nm_by_polarisation": {"at 44° from b": 2.78, "at 48° from a": 3.42, "at 47° from b": 3.74}, "birefringence_at_long_wavelengths": 1.132, "birefringence_at_589_nm": 0.965, "abbe_number": null, "onset_of_direct_absorption_at_1_per_μm_eV": 0.63, "onset_above_band_gap_eV": 0.1, "onset_of_direct_absorption_at_10_per_μm_eV": 0.65, "direct_absorption_at_589_nm_per_μm": 15, "efficiency_of_an_ideal_solar_cell_0.5_μm_thick_by_direct_absorption_percent": 14.9}, "structure": {"cell": {"a": 8.772, "b": 8.949, "c": 8.915, "alpha": 83.53, "beta": 82.62, "gamma": 84.69}, "sites": [["Ba", "1a", 0, 0, 0], ["Ba", "1a", 0.1486, 0.8399, 0.5011], ["Ba", "1a", 0.3308, 0.3667, 0.331], ["Ba", "1a", 0.494, 0.175, 0.8656], ["Ba", "1a", 0.6635, 0.6719, 0.6834], ["Ba", "1a", 0.8201, 0.519, 0.178], ["Nb", "1a", 0.0838, 0.4223, 0.7559], ["Nb", "1a", 0.2454, 0.6074, 0.9166], ["Nb", "1a", 0.4342, 0.7804, 0.118], ["Nb", "1a", 0.7703, 0.0938, 0.3866], ["Nb", "1a", 0.9028, 0.2568, 0.5981], ["S", "1a", 0.0051, 0.1944, 0.3319], ["S", "1a", 0.1616, 0.3425, 0.0069], ["S", "1a", 0.1564, 0.6768, 0.1708], ["S", "1a", 0.1719, 0.173, 0.6564], ["S", "1a", 0.3074, 0.0102, 0.1761], ["S", "1a", 0.3367, 0.8517, 0.8208], ["S", "1a", 0.3368, 0.5097, 0.6668], ["S", "1a", 0.494, 0.6827, 0.3541], ["S", "1a", 0.498, 0.5222, 0.0068], ["S", "1a", 0.643, 0.1889, 0.1839], ["S", "1a", 0.642, 0.3196, 0.519], ["S", "1a", 0.6676, 0.8534, 0.0056], ["S", "1a", 0.8039, 0.0047, 0.6632], ["S", "1a", 0.8262, 0.3257, 0.8549], ["S", "1a", 0.8303, 0.8468, 0.3404], ["S", "1a", 0.9847, 0.6752, 0.8395], ["S", "1a", 0.9811, 0.5141, 0.5091]], "relaxed_in": "r²SCAN+rVV10", "starting_structure": "a calculated one from the Materials Project"}, "ground_state": {"method": "r²SCAN+rVV10", "program": "dft", "energy_above_hull_meV_per_atom": 24, "magnetic_order": "antiferromagnetic", "kind_of_order_is_decided_in_this_method": false}, "notes_on_the_results": {"notes": ["Every transition is moved up by 0.38 eV, which makes the least direct gap 0.63 eV, as in HSE06. The band gap in HSE06 is 0.53 eV, and without phonons nothing is absorbed between the two.", "The transition across r²SCAN+rVV10's least direct gap is weak: its Kane energy 2|p|²/m is 0.01 eV, as a mean over polarisations. The first transition at that point whose mean Kane energy is 1 eV or more lies 1.51 eV higher. But absorption is strong just above that gap, so the transition across the least direct gap doesn't describe the edge.", "Up to 8 eV, the mean ε₂, smoothed by 0.1 eV, has peaks of 7.9 at 0.7 eV, 6.4 at 1.4 eV, 8.1 at 2.7 eV and 7.4 at 6.5 eV.", "Light of 589 nm lies above the direct gap, so the index there is the real part of a complex one, which we haven't tested and which can change fast with the wavelength. The mean index rises by 0.1308 from 656 to 486 nm, for an Abbe number of 17.8, which doesn't count, since the crystal absorbs at or near those wavelengths.", "Sunlight (AM1.5G) offers 65.9 mA/cm² above the band gap of 0.53 eV, of which a film 500 nm thick on a mirror, with no reflection at its front, absorbs 61.3 by direct transitions. With only the radiative loss of a perfect absorber with that gap, a film's efficiency would be 14.9%. That is as uncertain as the absorption near the edge.", "The shift exceeds the gap that it corrects, so the strength of the absorption near the edge is uncertain. Where that absorption is strong, the index is uncertain too, even at long wavelengths. In a magnet one shift for all transitions is crude, and those within an ion's own shell, which colour many such crystals, are missing.", "HSE06 can hold up moments and open a false gap in a compound of a 4d or 5d metal that is really a metal, as many ruthenates and molybdates are.", "The remaining notes are on the crystal's structure and ground state.", "In r²SCAN+rVV10, a gap as narrow as this crystal's is often half the real one, or less."]}, "run_times": {"this_property": ["HSE06 single point with band energies, 2 runs (56 atoms, 4 k-points, spin-polarised): 5.9 min (bands at 7 k-points) and 8.8 min (bands at 9 k-points) on 32 vCPUs (AMD EPYC).", "PBEsol+U single point, 2 runs (56 atoms, 4 k-points, spin-polarised): 16 to 17 s each on 16 vCPUs (AMD EPYC).", "PBEsol+U search for the lowest filling of the orbitals (56 atoms, 4 k-points, spin-polarised, light settings): 5.0 min on 16 vCPUs (AMD EPYC).", "HSE06 single point with band energies (56 atoms, 4 k-points, bands at 9 k-points, spin-polarised): 91 min on 32 vCPUs (AMD EPYC).", "r²SCAN+rVV10 single point with independent-particle optics (56 atoms, 72 k-points, 36-point k-mesh for the optics, 586 bands, k·p interpolation between the k-points, spin-polarised): 15 min on 16 vCPUs (AMD EPYC).", "r²SCAN+rVV10 single point with independent-particle optics (56 atoms, 72 k-points, 1 k-point for the optics, 179 empty bands, spin-polarised): 10 min on 32 vCPUs (AMD EPYC).", "Together these used 67 vCPU-hours."]}}